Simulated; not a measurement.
{"property": "adsorption energy", "adsorbate": "ZrCp(NMe2)3", "adsorbate_name": "(cyclopentadienyl)tris(dimethylamido)zirconium", "adsorbate_formula": "C11H23N3Zr", "surface": "TiN(111), with a full layer of NH in the places of the next N", "series": ["Adsorption of compounds of Zr on TiN(111), with a full layer of NH in the places of the next N, changing the ligands", "Adsorption of ZrCp(NMe2)3 on NHx-ended nitrides, changing the nitride", "Adsorption of ZrCp(NMe2)3 on TiN(111), changing how the surface is ended"], "definition": "The energy of the slab with one adsorbate, less those of the relaxed clean slab and the free adsorbate, so that a negative one means binding. It has no zero-point, thermal or spin–orbit term.", "method": "Plane-wave PAW DFT, with a dipole correction and Gaussian smearing of 0.2 eV, extrapolated to none. r²SCAN+rVV10 relaxed the slabs at a cutoff of 570 eV with a shifted 2×2 mesh, and their energies are single points with a shifted 3×3 mesh. rev-vdW-DF2 and vdW-DF2 each relaxed the lowest structure and its references again, with no search of its own (so a looser form may be lower in it) and with the slab scaled to its own lattice, at 510 eV (570 for vdW-DF2). The free adsorbate is in a box, at Γ with 0.01 eV of smearing, relaxed from a conformer that the learned potential OrbMol chose. The DFT code's cutoffs are the middle of a smooth edge, and its single points have its search for lower electronic states. The slab's runs have no spin.", "slab": "The slab was cut from the bulk crystal, with 7 atomic layers, of which 4 are Ti. The lowest 3 are held at the bulk's places. A held layer of O covers its back. Its pattern was then repeated in a wider cell. Its cell has 76 Ti, 76 N, 19 H and 19 O, and one adsorbate on one side, which is 0.68 per nm².", "search": "The learned potential PET-MAD with D3 and another learned potential proposed poses from 240 starts and 48 further moves. DFT took a few steps in 14 trials, and went on to relax 4. The search was for the whole molecule, and didn't look for its reactions, whose products may lie much lower. A further search with PET-MAD, from 80 more starts, let the molecule's ligands slip on its metal, and DFT's trials include its best whole poses. Starts were put in contact, so a barrier may lie between the gas and a structure here.", "known_errors": "This sort of face wasn't checked against measurements. On others r²SCAN+rVV10 mostly bound small adsorbates too strongly, with mean errors of 23% for atoms, radicals and CO on bare metals, 31% for other molecules there and 41% on bare conducting compounds. Against the RPA on its own structures, on Cu, Ru, Mo and TiN, r²SCAN+rVV10 bound molecules more strongly by 0.42 eV on average (44%, in 38 cases), and atoms and radicals by 0.45 eV (12%, in 17). rev-vdW-DF2 did so by 21% and 13%. In 70 random cases, two searches that were at least as thorough as this one differed by over 0.05 eV in five (by up to 1.2 eV, or about 50%), and in a sixth only one of them found a minimum with the molecule whole. So a lower structure is missed in a few per cent or more. In 25 cases, 1.3 to 2 times the area moved the energy by 0.02 eV on average (1%), and 0.19 at most. On ten metallic faces two more held layers moved CO's and O's energies by 0.06 eV on average (2%), and by 0.13 at most.", "notes": ["The full, ordered layer is an idealised ending."], "adsorption_energy_eV": {"r²SCAN+rVV10": -0.89, "rev-vdW-DF2": -0.74, "vdW-DF2": -0.75}, "agreement": "The 3 functionals agree on the sign. They span 0.15 eV, or 17% of r²SCAN+rVV10's value.", "log10_of_the_desorption_rate_per_s": {"about": "Only an estimate, which takes the binding energy for the barrier. Its prefactor of 1e16 per second is assumed, and could be off by two or three powers of ten. Each 0.1 eV of error in the energy is about another, and r²SCAN+rVV10 mostly binds too strongly, so the true rate is probably higher, and may lie outside the range. A reaction may come first.", "150 °C": {"r²SCAN+rVV10": 5, "range_over_the_functionals": [5, 7]}, "300 °C": {"r²SCAN+rVV10": 8, "range_over_the_functionals": [8, 9]}}, "in_r²SCAN+rVV10": {"geometry": {"about": "A bond here is a distance within 0.4 Å of the sum of two covalent radii, or 0.3 Å with H.", "binding": "No atom of it is within bonding distance of the surface, and it has no ordinary hydrogen bond.", "pair_that_comes_nearest_to_a_bond_ang": {"adsorbate H to surface H": 1.95}, "height_of_its_lowest_C_over_the_outermost_N_ang": 3.15, "its_most_changed_bonds_free_and_adsorbed_ang": {"Zr–C": [[2.588, 2.539], [2.561, 2.516], [2.567, 2.579], [2.536, 2.534]], "Zr–N": [[2.061, 2.086], [2.061, 2.083], [2.073, 2.069]]}, "largest_move_in_the_slab_but_for_H_ang": {"Ti": 0.03}, "shortest_distance_to_its_periodic_images_ang": 6.05}, "parts_of_the_energy_eV": {"straining_the_slab": 0.04, "straining_the_adsorbate": 0.09, "between_its_periodic_images_without_the_slab": -0.01, "joining_the_two_in_those_shapes": -1.01}, "rVV10's_term_within_the_whole_eV": -0.74, "bader_charges_e": {"net_on_the_adsorbate's_atoms": 0.0}, "dipole_of_the_free_adsorbate_debye": 0.41, "work_function_clean_and_covered_eV": [2.49, 2.51], "structure": {"about": "In Å, from the slab's nearest atom, with z along the outward normal.", "cell_ang": [[13.02, 0.0, 0.0], [-6.51, 11.276, 0.0], [0.0, 0.0, 34.0]], "adsorbate": ["Zr -1.80 4.67 3.23", "C -3.70 3.04 3.66", "C -3.89 3.45 2.31", "C -4.21 4.83 2.32", "C -4.22 5.26 3.67", "C -3.92 4.16 4.50", "H -3.43 2.04 3.99", "H -3.79 2.84 1.43", "H -4.38 5.44 1.45", "H -4.43 6.27 4.02", "H -3.84 4.16 5.57", "C 0.78 3.33 2.40", "N -0.66 3.11 2.46", "C -0.94 1.72 2.15", "H 1.31 2.62 3.07", "H 1.18 3.19 1.39", "H 1.04 4.33 2.73", "H -0.44 1.04 2.85", "H -0.60 1.46 1.14", "H -2.01 1.52 2.19", "C -0.89 6.05 5.86", "N -0.80 4.86 5.04", "C -0.31 3.73 5.80", "H -1.57 5.91 6.72", "H 0.10 6.32 6.27", "H -1.25 6.90 5.27", "H 0.69 3.94 6.20", "H -0.96 3.50 6.65", "H -0.24 2.85 5.17", "C -0.12 7.08 2.46", "N -1.50 6.61 2.53", "C -2.39 7.72 2.29", "H 0.07 7.87 3.20", "H 0.11 7.49 1.47", "H 0.59 6.27 2.66", "H -2.26 8.50 3.06", "H -2.19 8.20 1.32", "H -3.43 7.41 2.30"], "nearest_atoms_of_the_slab": ["H 0.00 0.00 0.00", "H -1.01 9.07 0.00", "H -0.49 3.20 0.00", "H -3.45 7.21 0.00", "H -5.96 5.42 0.01", "H -3.02 4.30 0.00", "H 1.71 7.82 0.01", "H -0.81 6.02 0.01", "H 2.38 1.86 0.02", "H -5.58 2.49 0.01", "H -2.74 1.26 0.00", "H 2.01 4.89 0.01", "N -0.04 0.10 -1.01", "N -0.40 3.08 -1.00", "N -1.07 9.01 -1.01", "N -3.47 7.23 -1.01", "N -5.87 5.45 -1.00", "H -3.81 10.19 0.01", "N -3.12 4.27 -1.01", "N 1.67 7.83 -1.00", "N 2.36 1.89 -1.00", "N -0.73 6.04 -1.00", "N -5.53 2.48 -1.00", "N 2.01 4.86 -1.00", "N -2.79 1.29 -1.01", "Ti 0.63 1.70 -2.05", "N -3.81 10.20 -1.00", "Ti -2.78 8.81 -2.07"]}}, "as_the_other_functionals_relaxed_it": {"rev-vdW-DF2": {"lattice_longer_by_percent": 0.1, "distance_from_its_H_to_H_ang": 1.99}, "vdW-DF2": {"lattice_longer_by_percent": 2.5, "distance_from_its_H_to_H_ang": 2.03}}, "orbital_levels_from_the_vacuum_eV": {"about": "An empty level within 1.2 eV of the vacuum is left out.", "r²SCAN+rVV10": {"free_adsorbate": {"highest_filled": -4.51}}}, "runs_below": "They are those on the slab with its adsorbate, and any that ran out of memory. The references' had like inputs, and are left out with their warnings. The first steps were stopped after six on purpose, which the DFT code can call a failure.", "run_times": ["run in the DFT code that needed more memory, 12 runs: 65 to 536 s each on 8 vCPUs (AMD EPYC, Intel Xeon).", "relaxations with a learned potential, and not DFT (228 atoms): 65 s on one shared H100.", "search for poses with the learned potential PET-MAD-S 1.6.0 and D3, 2 runs (228 atoms): 3,127 to 4,523 s each on 16 vCPUs (AMD EPYC).", "r²SCAN+rVV10 first steps from several poses in the DFT code, 4 runs (228 atoms): 1,098 to 4,092 s each on 16 vCPUs (AMD EPYC, Intel Xeon).", "r²SCAN+rVV10 relaxation, 6 runs (228 atoms): 722 to 1,413 s each on 16 vCPUs (AMD EPYC, Intel Xeon).", "r²SCAN+rVV10 single point, 4 runs (228 atoms): 320 to 1,277 s each on 32 vCPUs (AMD EPYC, Intel Xeon).", "rev-vdW-DF2 relaxation (228 atoms): 628 s on 16 vCPUs (AMD EPYC).", "rev-vdW-DF2 single point (228 atoms): 207 s on 32 vCPUs (AMD EPYC).", "vdW-DF2 relaxation (228 atoms): 871 s on 16 vCPUs (AMD EPYC).", "vdW-DF2 single point (228 atoms): 118 s on 32 vCPUs (AMD EPYC)."]}